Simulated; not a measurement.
{"formula": "TiOF2", "space_group": "C222_1", "property": "Bader charges", "method": {"name": "r²SCAN+rVV10, with Bader's analysis of the density", "program": "our DFT code", "known_error": "In our tests on over 100 crystals, our DFT code's and VASP's mean charges of an element differed by 0.01 e in the median, and by about 0.3 e at most, in perchlorates, where our DFT code's match a calculation with all the electrons."}, "notes": ["A Bader charge is not an oxidation state: in a salt it's usually smaller, and in an alloy it also counts how the atoms share the space.", "Our own script averages the atoms' charges, and gives any maximum of the density on a bond between two like atoms of a non-metal or metalloid to those atoms.", "The remaining notes are on the crystal's structure and ground state.", "In a wide-gap oxide of Ti, V, Nb, Ta, Mo or W, the gap in r²SCAN+rVV10 is typically 0 to 15% below the measured edge of absorption, by our tests."], "caution": "The crystal's structure or ground state is in some doubt; see the notes after the results.", "structure": {"cell": {"a": 4.913, "b": 8.72, "c": 9.029}, "sites": [["Ti", "8c", 0.2228, 0.1548, 0.3774], ["O", "4a", 0.6933, 0, 0], ["O", "4b", 0, 0.6515, 0.25], ["F", "4b", 0, 0.0202, 0.25], ["F", "4b", 0, 0.2958, 0.25], ["F", "8c", 0.1315, 0.1848, 0.9941]], "relaxed_in": "r²SCAN+rVV10", "starting_structure": "a calculated one from the Materials Project"}, "values": {"mean_charges_e": {"Ti": 2.44, "O": -1.01, "F": -0.71}, "mean_basin_volumes_Å3": {"Ti": 6.9, "O": 14.7, "F": 13.4}}, "ground_state": {"method": "r²SCAN+rVV10", "program": "our DFT code", "energy_above_hull_meV_per_atom": 16, "magnetic_order": "none"}, "notes_on_the_results": {"notes": ["The remaining notes are on the crystal's structure and ground state.", "The crystal's relaxation began in space group P2_1 with 16 atoms in the primitive cell, and ended within 0.03 Å of the higher symmetry of space group C222_1.", "The crystal's strongest bonds, judged by their lengths, formed layers before its relaxation, and now form a three-dimensional network.", "The crystal lies 16 meV per atom above another structure of this formula, one from our own calculations in space group P3_121."]}, "run_times": {"this_property": ["Our DFT code, r²SCAN+rVV10 single point with Bader charges (16 atoms, 216 k-points): 17 s on 16 vCPUs (AMD EPYC)."]}}